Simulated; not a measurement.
{"formula": "MoPd12Zn3", "space_group": "P4/mmm", "property": "Bader charges", "method": {"name": "r²SCAN, with Bader's analysis of the density", "program": "our DFT code", "known_error": "In our tests on over 100 crystals, our DFT code's and VASP's mean charges of an element differed by 0.01 e in the median, and by about 0.3 e at most, in perchlorates, where our DFT code's match a calculation with all the electrons."}, "notes": ["Sites are numbered by element in the order of the structure's list, and are given only where an element's atoms differ by 0.05 e or more.", "A Bader charge is not an oxidation state: in a salt it's usually smaller, and in an alloy it also counts how the atoms share the space.", "Our own script averages the atoms' charges, and gives any maximum of the density on a bond between two like atoms of a non-metal or metalloid to those atoms.", "Electrons between the atoms, as in an electride, count as an atom's unless the density has a maximum there."], "values": {"mean_charges_e": {"Mo": 1.1, "Pd": -0.23, "Zn": 0.56}, "charges_of_unlike_sites_e": {"Pd1": -0.31, "Pd2": -0.19, "Pd3": -0.22, "Pd4": -0.26, "Pd5": -0.2}, "mean_basin_volumes_Å3": {"Mo": 13.1, "Pd": 15.6, "Zn": 11.4}}, "structure": {"cell": {"a": 3.865, "c": 15.653}, "sites": [["Mo", "1a", 0, 0, 0], ["Pd", "1c", 0.5, 0.5, 0], ["Pd", "1d", 0.5, 0.5, 0.5], ["Pd", "2h", 0.5, 0.5, 0.2485], ["Pd", "4i", 0, 0.5, 0.1224], ["Pd", "4i", 0, 0.5, 0.3753], ["Zn", "1b", 0, 0, 0.5], ["Zn", "2g", 0, 0, 0.2544]], "relaxed_in": "r²SCAN", "starting_structure": "a calculated one from the Alexandria database"}, "ground_state": {"method": "r²SCAN", "program": "our DFT code", "energy_above_hull_meV_per_atom": 43, "magnetic_order": "none"}, "run_times": {"this_property": ["Our DFT code, r²SCAN single point with Bader charges (16 atoms, 864 k-points): 30 s on 16 vCPUs (Intel Xeon)."]}}